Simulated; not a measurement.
{"formula": "CoGa2", "space_group": "P4/mmm", "property": "electron–phonon coupling and superconductivity", "method": {"name": "An attempt at harmonic phonons and their coupling to the electrons by linear response in r²SCAN, without spin–orbit coupling, and then at the isotropic Eliashberg equations, with an assumed μ* of 0.13, the conventional value (arXiv:cond-mat/9604124), which we take at the phonons' root mean square energy", "program": "dft", "known_error": "In our tests on 39 superconductors it gave 0.3 to 5.5 times the measured transition temperature, and typically 1.3 times, on 20 its λ was typically 1.5 times the value inferred from experiment, and a few metals that hardly superconduct, or don't, got transitions of up to 12 K."}, "notes": ["The DFT code relaxed the crystal again in r²SCAN, where its volume is the same. Linear response gave its harmonic phonons and their coupling to the electrons, on a mesh that stands for a supercell 12 Å wide. The electrons' smearing of 0.4 eV, with which the phonons were calculated, can hide a weak charge-density wave. For the sums over the Fermi surface, the phonons and their coupling were interpolated onto a much denser mesh."], "caution": "Some of these results are doubtful; see the notes after them.", "values": {"electron_phonon_coupling_lambda": null, "superconducting_temperature_K": null}, "structure": {"cell": {"a": 4.085, "c": 2.626}, "sites": [["Co", "1a", 0, 0, 0], ["Ga", "2e", 0, 0.5, 0.5]], "relaxed_in": "r²SCAN", "starting_structure": "a calculated one, made by putting other elements into a structure from the Materials Project or the Crystallography Open Database and relaxing it with the learned potential PET-OMat"}, "ground_state": {"method": "r²SCAN", "program": "dft", "energy_above_hull_meV_per_atom": 0, "magnetic_order": "ferromagnetic", "kind_of_order_is_decided_in_this_method": false}, "notes_on_the_results": {"notes": ["No value is given. The ground state has moments, which a run in PBEsol didn't keep, and this calculation is of the crystal without them.", "The run's numbers follow all the same. They may be far off.", "Coupling: λ = 0.36, with 0.52 states per eV per atom at r²SCAN's Fermi level. The phonons that couple have a logarithmic mean of 15.8 meV and a root mean square of 19.1 meV, so λ⟨ω²⟩ = 130 meV². That product goes inversely as the mass of the atoms that move, so it weighs light atoms most, and compares the strength of scattering only between crystals of like masses. The highest phonon is 41.7 meV.", "Phonons under 15.7 meV give half of λ. By wavevector, the 33% of the zone that couples most strongly gives half. The three lowest of the 9 branches give 61%. By the atoms that move, Co gives 0.12 and Ga gives 0.24.", "Transition: the isotropic Eliashberg equations give 0.11 K with an assumed repulsion of μ* = 0.13 at the phonons' root mean square energy, 0.33 K with 0.10 and none down to 0.1 K with 0.16. McMillan's formula gives 0.12 K, and Allen and Dynes's 0.12 K.", "The anisotropic equations, which let the gap vary over the Fermi surface as it can in a clean crystal, and follow the density of states away from the Fermi level, give 0.65 K. At a quarter of that temperature, the middle 90% of the states at the Fermi level have gaps of 0.009 to 0.144 meV, a spread of 213% of their mean. With a transition under 1 K, that spread is unsure, and isn't among the values.", "The coupling makes the electrons 1 + λ = 1.36 times as heavy, and with that their heat capacity over the temperature is γ = 5.01 mJ/(mol K²) per formula unit. The bands alone give a plasma energy of E = 5.9 eV and a Fermi speed of v = 0.61 × 10⁶ m/s, in the mean over directions. Without defects, the London penetration depth is then ħc√(1 + λ)/E = 39 nm. Mitrović's fit gives a superconducting gap of Δ = 0.0164 meV for the isotropic transition, and so a coherence length of ħv/(πΔ(1 + λ)) = 5770 nm.", "With an eighth of the points on the mesh for the Fermi surface, λ comes out 1% higher, and the transition within 0.1 K. The full mesh's density of states is within 3% of the converged one. The phonons' own mesh wasn't refined. The phonons were calculated directly at none of the wavevectors that would double the primitive cell, so an instability there could be missed.", "The remaining notes are on the crystal's structure and ground state.", "The magnetic order is undecided, since the lowest states are too close to rank with confidence. DFT often gives a metal weak moments that the real one lacks, so this one's may not be real."]}, "run_times": {"this_property": ["r²SCAN single point (3 atoms, 192 k-points): 3 s on 4 vCPUs (AMD EPYC).", "r²SCAN relaxation (3 atoms, 882 k-points, 4 steps): 8 s on 4 vCPUs (AMD EPYC).", "r²SCAN relaxation (3 atoms, 4,608 k-points, 4 steps): 9 s on 16 vCPUs (AMD EPYC).", "r²SCAN DFPT electron–phonon coupling with its ground state, Boltzmann resistivity and Eliashberg equations (3 atoms, 1,215 k-points, 45-point q-mesh, 23,040-point fine k- and q-mesh): 5.3 min on 16 vCPUs (AMD EPYC).", "Together these used 88 vCPU-minutes."]}}